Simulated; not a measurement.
{"formula": "GeS2", "space_group": "Fdd2", "property": "surface energy and band edges", "of": {"face": "(1 1 1)", "terminations": ["S, with Ge at 0.42 Å and S at 1.42 Å beneath it as cut", "S, with S at 0.25 Å and 2 S at 0.77 Å beneath it as cut"]}, "method": {"name": "r²SCAN+rVV10 on a slab, with HSE06 for the band edges that are marked so", "program": "dft", "known_error": "In our tests on ten faces, ionisation energies were on average 0.4 eV off in HSE06 and 0.8 in r²SCAN, and up to 1.1 and 1.7 too low (MgO), and seven faces' affinities 0.3 and 0.4 eV off on average, and up to 0.9 and 1.2; the surface energy is untested."}, "notes": ["The band edges are the crystal's own, and leave out the face's states in the gap, which either side may hold.", "The cut breaks 2.5 Ge–S (2.22 Å) bonds per nm², for the two new faces together.", "The slab's two sides differ, so its energy and stress are their means, and any pair of numbers is in the order of the terminations.", "The slab is bare and stoichiometric. A learned potential (PET-OMat) chose its cut and starting positions, from which r²SCAN+rVV10 relaxed it, with its middle held. A reconstruction may have been missed.", "The remaining notes are on the crystal's structure and ground state.", "The gap in r²SCAN+rVV10 is typically 20 to 30% too narrow, by our tests."], "caution": "Some of these results are doubtful; see the notes after them.", "values": {"mean_surface_energy_J_per_m2": 0.27, "ionisation_energy_eV": [6.74, 6.47], "electron_affinity_eV": [4.01, 3.75], "ionisation_energy_hse06_eV": [7.19, 6.96], "electron_affinity_hse06_eV": [3.67, 3.44], "filled_surface_states_above_valence_top_eV": 0.33, "mean_tensile_surface_stress_averaged_over_directions_N_per_m": 0.2, "outer_atoms_move_out_from_slab_middle_A": [{"S": -0.12}, {"S": -0.24}]}, "structure": {"cell": {"a": 11.761, "b": 22.524, "c": 6.886}, "sites": [["Ge", "8a", 0, 0, 0], ["Ge", "16b", 0.1242, 0.1124, 0.2664], ["S", "16b", 0.0498, 0.4258, 0.3033], ["S", "16b", 0.0596, 0.3716, 0.8174], ["S", "16b", 0.0908, 0.2712, 0.4115]], "relaxed_in": "r²SCAN+rVV10", "starting_structure": "a calculated one from the Materials Project", "slab": {"atoms": 54, "thickness_A": 17.2, "surface_cell": {"a": 6.81, "b": 11.78, "gamma": 98.5}}}, "ground_state": {"method": "r²SCAN+rVV10", "program": "dft", "energy_above_hull_meV_per_atom": 6, "magnetic_order": "none"}, "notes_on_the_results": {"notes": ["Relaxing forms new S–S bonds of 2.06 Å.", "It moves Ge atoms by up to 1.4 Å, so the values are of a face that has rearranged, and may no longer end as it was cut.", "The remaining notes are on the crystal's structure and ground state.", "The crystal lies 6 meV per atom above another structure of this formula, a measured one (COD 1528803) in space group I-42d."]}, "run_times": {"this_property": ["The learned potential PET-OMat, first guess at the structure, which DFT may not use (18 atoms): 9 s on 4 vCPUs (Intel Xeon).", "The learned potential PET-OMat, screening and relaxations of candidate slabs, 3 runs (at most 128 atoms): from 71 s (1 face) to 8.6 min (13 faces) on 16 vCPUs, summing to 12 min.", "r²SCAN+rVV10 single point, 20 runs: from 15 s (36 atoms, 4 k-points, cell with vacuum) to 7.2 min (108 atoms, 40 k-points, cell with vacuum) on 16 vCPUs, summing to 30 min.", "r²SCAN+rVV10 single point, 4 runs: from 9 s (18 atoms, 3×3×3 k-mesh) to 71 s (36 atoms, 6 k-points, cell with vacuum) on 4 vCPUs, summing to 2.1 min.", "r²SCAN+rVV10 relaxation in a fixed cell (36 atoms, 6 k-points, cell with vacuum, 8 steps): 5 s on one H100 GPU.", "r²SCAN+rVV10 relaxation in a fixed cell, 5 runs (6 k-points, cell with vacuum): from 43 s (54 atoms, 6 steps) to 4.0 min (108 atoms, 12 steps) on 16 vCPUs (AMD EPYC), summing to 9.5 min.", "r²SCAN+rVV10 single point with band energies, 3 runs (6 k-points, bands at 17 k-points, cell with vacuum): from 62 s (54 atoms) to 3.1 min (108 atoms) on 16 vCPUs (AMD EPYC), summing to 5.7 min.", "r²SCAN+rVV10 single point with band energies, 2 runs (18 atoms, bands at 1 k-point): 9 s (15 k-points) and 12 s (20 k-points) on 4 vCPUs (AMD EPYC).", "HSE06 single point with band energies (18 atoms, 20 k-points, bands at 6 k-points): 40 s on 16 vCPUs (AMD EPYC).", "HSE06 single point, 2 runs (4 k-points, cell with vacuum): 5.3 min (36 atoms) and 26 min (54 atoms) on 16 vCPUs (AMD EPYC).", "Together these used 24 vCPU-hours and 5 s of an H100.", "These runs were for 5 cuts of its faces together."]}}